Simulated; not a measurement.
{"formula": "SrLaAuGe", "space_group": "F-43m", "property": "band gap", "method": {"name": "HSE06, without phonons or spin–orbit coupling, but for the values that name the coupling", "program": "dft", "known_error": "In our tests HSE06 closed several narrow gaps, of up to 0.3 eV, and an optical one of 0.75 eV. A zero can also be false where the real crystal has a lower symmetry."}, "caution": "The crystal's structure or ground state is in some doubt; see the notes after the results.", "values": {"band_gap_eV": 0.0, "band_gap_with_spin_orbit_eV": 0.0}, "structure": {"cell": {"a": 7.583}, "sites": [["Sr", "4a", 0, 0, 0], ["La", "4b", 0.5, 0.5, 0.5], ["Au", "4c", 0.25, 0.25, 0.25], ["Ge", "4d", 0.75, 0.75, 0.75]], "relaxed_in": "r²SCAN", "starting_structure": "a calculated one from the Alexandria database"}, "ground_state": {"method": "r²SCAN", "program": "dft", "energy_above_hull_meV_per_atom": 83, "band_gap_eV": 0.0, "band_gap_with_spin_orbit_eV": 0.0, "magnetic_order": "none"}, "notes_on_the_results": {"notes": ["The valence and conduction bands overlap, by at least 0.23 eV.", "When HSE06 is made self-consistent with spin–orbit coupling, any gap is still under 0.05 eV.", "The remaining notes are on the crystal's structure and ground state.", "The ground state's bands, in r²SCAN, touch or overlap only slightly, and that functional can close a real gap."]}, "run_times": {"this_property": ["HSE06 single point with band energies (4 atoms, 5×5×5 k-mesh, bands at 2 k-points): 15 s on 16 vCPUs (AMD EPYC).", "HSE06+SOC single point with band energies (4 atoms, 5×5×5 k-mesh, bands at 2 k-points): 80 s on 16 vCPUs (AMD EPYC).", "Together these used 25 vCPU-minutes."]}}